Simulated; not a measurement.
{"formula": "TlSmS2", "space_group": "R-3m", "property": "Bader charges", "method": {"name": "r²SCAN+rVV10, with Bader's analysis of the density", "program": "our DFT code", "known_error": "In our tests on ten compounds of lanthanides with 4f in the core, our DFT code's charge on the lanthanide was 0.03 to 0.08 e higher than VASP's, and no other element's differed by more."}, "notes": ["A Bader charge is not an oxidation state: in a salt it's usually smaller, and in an alloy it also counts how the atoms share the space.", "Our own script averages the atoms' charges, and gives any maximum of the density on a bond between two like atoms of a non-metal or metalloid to those atoms.", "The values leave out spin–orbit coupling.", "The remaining notes are on the crystal's structure and ground state.", "Sm is calculated as trivalent, with its 4f electrons held in the core, so their moment and levels are left out. Its PAW file is pslibrary's, regenerated with an added f projector that was set by agreement with VASP.", "Sm's empty 4f level may really lie below the conduction band, and narrow the gap.", "The gap in r²SCAN+rVV10 is typically 20 to 30% too narrow, by our tests.", "The ground state's values with spin–orbit coupling are our DFT code's without it, plus the changes that VASP finds in r²SCAN, since our DFT code can't add it with our PAW files that hold 4f electrons in the core."], "values": {"mean_charges_e": {"Tl": 0.61, "Sm": 1.93, "S": -1.27}, "mean_basin_volumes_Å3": {"Tl": 29.9, "Sm": 17.8, "S": 29.8}}, "structure": {"cell": {"a": 4.081, "c": 22.326}, "sites": [["Tl", "3a", 0, 0, 0], ["Sm", "3b", 0, 0, 0.5], ["S", "6c", 0, 0, 0.2349]], "relaxed_in": "r²SCAN+rVV10", "starting_structure": "a calculated one from the Materials Project"}, "ground_state": {"method": "r²SCAN+rVV10", "program": "our DFT code", "energy_above_hull_meV_per_atom": 0, "magnetic_order_without_4f_moments": "none"}, "run_times": {"this_property": ["Our DFT code, r²SCAN+rVV10 single point with Bader charges (4 atoms, 392 k-points): 24 s on 4 vCPUs (Intel Xeon)."]}}